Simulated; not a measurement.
{"formula": "CuRhS2", "space_group": "P2_1/m", "property": "band gap under pressure", "method": {"name": "r²SCAN, from cells of slightly less and more volume with the shape and atoms relaxed, at 0 K", "program": "dft", "known_error": "In our tests of r²SCAN on nine mostly stiff crystals without moments, the gap's dE/d ln V was on average 1.0 eV from the measured one and its dE/dP 7 meV per GPa, though a soft crystal's error per GPa can be many times that."}, "notes": ["The remaining notes are on the crystal's structure and ground state.", "r²SCAN puts Cu's and Ag's filled d levels too high, so such a compound's gap is typically 0.6 to 1.1 eV too narrow, and can close."], "caution": "Some of these results are doubtful; see the notes after them.", "values": {"gap_slope_with_pressure_meV_per_GPa": -9.9, "gap_slope_with_log_volume_eV": 0.99, "least_direct_gap_slope_with_log_volume_eV": 0.95, "hydrostatic_bulk_modulus_GPa": 101}, "structure": {"cell": {"a": 6.137, "b": 3.543, "c": 6.939, "beta": 107.12}, "sites": [["Cu", "2e", 0.1854, 0.25, 0.003], ["Rh", "2e", 0.7501, 0.25, 0.4913], ["S", "2e", 0.1352, 0.25, 0.684], ["S", "2e", 0.3475, 0.25, 0.3221]], "relaxed_in": "r²SCAN", "starting_structure": "a calculated one from the Alexandria database"}, "ground_state": {"method": "r²SCAN", "program": "dft", "energy_above_hull_meV_per_atom": 44, "band_gap_eV": 0.85, "magnetic_order": "none"}, "notes_on_the_results": {"notes": ["With 2% less and more volume (steps of 0.02 in ln V), and the shape and atoms relaxed, the pressure changes by +2.11 and −1.92 GPa, which is a bulk modulus of 101 GPa. Each 1% of volume changes a by 0.42%, b by 0.45% and c by 0.15%, and the angles too.", "The r²SCAN gap changes by −21 meV when squeezed and by +19 meV when stretched, so dE/d ln V is 0.99 eV and dE/dP is −9.9 meV per GPa.", "The least direct gap changes by −17 meV when squeezed and by +21 meV when stretched, so its dE/d ln V is 0.95 eV and its dE/dP is −9.4 meV per GPa.", "A slope of under 1 eV in the volume is within the method's error, so even its sign is unsure."]}, "run_times": {"this_property": ["r²SCAN relaxation in a fixed cell, 7 runs (8 atoms, 270 k-points): from 6 s (3 steps) to 14 s (5 steps) on 16 vCPUs (AMD EPYC), summing to 67 s.", "r²SCAN single point with band energies, 3 runs (8 atoms, 160 k-points, bands at 82 k-points): 13 to 20 s each on 4 vCPUs, summing to 48 s.", "Together these used 21 vCPU-minutes."]}}